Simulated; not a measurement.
{"formula": "Ti6Co7Al16", "space_group": "Fm-3m", "property": "phonon-limited electrical resistivity", "method": {"name": "An attempt at harmonic phonons and their coupling to each spin's electrons by linear response in PBEsol, without spin–orbit coupling", "program": "dft", "known_error": "It leaves out magnons and disorder of the spins, and in our tests it gave 0.24 to 0.79 times the measured resistivities of seven magnets that are ordered at 300 K, and Fe's current a polarisation of 21%, against 77% measured in a film (arXiv:2412.20531)."}, "notes": ["It's in PBEsol since we don't run r²SCAN's linear response on magnets.", "The remaining notes are on the crystal's structure and ground state.", "r²SCAN puts the magnetic metals Cr, Fe and Co too low in energy beside many of their compounds, so one that has been made can seem unstable, most of all where that element is among its competing phases."], "caution": "The crystal's structure or ground state is in some doubt; see the notes after the results.", "structure": {"cell": {"a": 11.686}, "sites": [["Ti", "24e", 0.3094, 0, 0], ["Co", "4a", 0, 0, 0], ["Co", "24d", 0, 0.25, 0.25], ["Al", "32f", 0.1186, 0.1186, 0.1186], ["Al", "32f", 0.338, 0.338, 0.338]], "relaxed_in": "r²SCAN", "starting_structure": "a calculated one from the Materials Project"}, "values": {"resistivity_300K_microohm_cm": null}, "ground_state": {"method": "r²SCAN", "program": "dft", "energy_above_hull_meV_per_atom": 23, "magnetic_order": "ferrimagnetic"}, "notes_on_the_results": {"notes": ["No value is given. PBEsol loses its moments, so the response would be of another state than the ground state's. Either state may be the real one.", "The remaining notes are on the crystal's structure and ground state.", "DFT often gives a metal weak moments that the real one lacks, so this one's may not be real."]}, "run_times": {"this_property": ["PBEsol single point, 2 runs (29 atoms): 13 s (3×3×3 k-mesh, spin-polarised) and 17 s (6×6×6 k-mesh) on 4 vCPUs (Intel Xeon).", "PBEsol single point (29 atoms, 6×6×6 k-mesh, spin-polarised): 9 s on 16 vCPUs (AMD EPYC).", "PBEsol relaxation (29 atoms, 5×5×5 k-mesh, spin-polarised, 5 steps): 17 s on 16 vCPUs (AMD EPYC).", "Together these used 8.9 vCPU-minutes."]}}